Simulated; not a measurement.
{"molecule": "Ru(CO)3(tBu-dad)", "what": "How tricarbonyl(1,4-di-tert-butyl-1,4-diazabutadiene)ruthenium ionises, takes up an electron and breaks into ions, in the gas", "formula": "C13H20N2O3Ru", "ligands": {"CO": "carbonyl", "tBu-dad": "1,4-di-tert-butyl-1,4-diazabutadiene"}, "about": "Each species is calculated as one molecule in vacuum, in its lowest form found. Molecules are chosen to fill series, and some have never been made.", "series": ["The ions of Ru(CO)3L (L neutral), in the gas", "The ions of Ru(CO)ₙ(tBu-dad), in the gas", "Ions by the loss of CO from Ru(CO)3L (L neutral), in the gas", "Ions by the loss of CO from Ru(CO)ₙ(tBu-dad), in the gas", "Ions by the loss of L from Ru(CO)3L (L neutral), in the gas", "Ions by the loss of tBu-dad from Ru(CO)ₙ(tBu-dad), in the gas"], "method": {"program": "PySCF 2.15.1, with density fitting. Our own code converges most of its orbitals, by direct minimisation, moves the atoms, and does some of its sums in a faster order.", "structures": "Relaxed in ωB97X-D3(BJ) and def2-TZVP (def2-SVP on C and H past 12 atoms), with core potentials beyond Kr, and with diffuse s and p functions for an anion. Differences of its forces gave the harmonic vibrations. Hirshfeld's charges and spins rest on spherical, spin-restricted Hartree–Fock atoms in their ground configurations, with fractional fillings.", "search": "A neutral's shapes, conformers and spins were searched with the learned potential OrbMol-v2, and then with DFT. Each ion was relaxed in its likely spins, first in def2-SVP, from the neutral's structure, from forms that the potential proposed and, with up to 8 atoms, from stretched and bent ones. It's the lowest form that any start reached, even if its bonds changed. Other isomers weren't searched for, and may lie lower.", "energies": "Differences of single points on those structures, with all electrons and scalar relativity (X2C), in x2c-TZVPPall with diffuse s, p and d functions (on H, x2c-TZVPall with a diffuse s). Each electronic state is the lowest found in ωB97X-D3(BJ), and the other methods start from it. Open shells are unrestricted, and so is a singlet where that was found to lower it. The main method is ωB97M-V, whose VV10 term is added after convergence, and B2GP-PLYP is a double hybrid. Each species has the spin that is lowest in ωB97M-V, unless all three other functionals put another lower. PBE0, and r²SCAN more so, tend to spread a hole or an extra electron too widely, which makes such ions too stable. An anion counts only if it holds its electron, in ωB97M-V and at its own structure, since the energy of one that doesn't depends on the basis.", "shared_terms": "Every method's value includes the same spin–orbit shift, from two-component X2C with Boettger's screening, in a split-valence basis, with 30% exact and 70% non-collinear Slater exchange, whose spin part is scaled where a transition metal's spin would otherwise change. In tests that scaling itself lowered a state by up to 0.14 eV (2% of an ionisation energy), and which states had it isn't recorded. The shift can also miss much of a degenerate level's lowering, which matters most in small radicals of heavy metals. Adiabatic values and thresholds are for 0 K, with the same unscaled zero-point energies. Vertical ones have none. An affinity is positive where the anion lies below the neutral.", "neutrals_whose_search_was_refined_in_PBE0-D3(BJ)_in_dft": ["Ru(CO)3(tBu-dad)", "Ru(CO)2(tBu-dad)", "CO", "Ru(CO)3", "tBu-dad"]}, "checks_against_measurements": ["On 24 measured vertical ionisation energies of transition metals' compounds (d⁰ and d¹⁰ halides and oxides, metallocenes and two carbonyls), ωB97M-V is off by a mean of 0.22 eV (2.3%), which passes the limit of 5% that was set beforehand, as do its trends. It had no case like this one, so this counts as unchecked.", "On 23 measured adiabatic ionisation energies of transition metals' compounds (small oxides, carbonyls, Cp compounds and three monofluorides), ωB97M-V is off by a mean of 0.22 eV (2.9%), which passes the limit of 5% that was set beforehand, as do its trends. It had no case like this one, so this counts as unchecked.", "On 36 measured adiabatic electron affinities of transition metals' compounds (mostly oxides and carbonyls, with only two halides), ωB97M-V is off by a mean of 0.20 eV (9.8%), which passes the limit of 12% that was set beforehand, as do its trends. It had no case like this one, so this counts as unchecked.", "On 14 measured vertical detachment energies (two thirds of them of metal halides' closed-shell anions), ωB97M-V is off by a mean of 0.13 eV (2.7%), but that is too few to judge. It gave no value for 1 more. Its mean signed error is -2.0%, and its largest is 0.22 eV. Its differences between related molecules are 17% off, and 5 of the 5 that are clearly not zero have the right sign. The other methods' mean errors are PBE0-D3(BJ) 11.1% on 14, r²SCAN-D4 15.0% on 14, B2GP-PLYP-D3(BJ) 5.4% on 14, CCSD(T) 1.2% on 14.", "On 16 measured thresholds of dissociative ionisation (of halomethanes, three hydrides and three carbonyls), ωB97M-V is off by a mean of 0.25 eV (2.1%), which passes the limit of 3% that was set beforehand, as do its trends. It had no case like this one, so this counts as unchecked.", "Vertical affinities and the other thresholds have no check of their own."], "check_of_the_search": "120 of these molecules, of up to 25 atoms, were drawn at random and calculated again from other starts, with twice the search. Of 63 main-group ones, 59 kept their ionisation energies and adiabatic affinity within 0.05 eV (about 0.5% of an ionisation energy), and in 1 a value changed by over 0.2 eV or only one search found the ion. Of 57 with a transition metal, 54 kept their ionisation energies and adiabatic affinity within 0.05 eV (about 0.5% of an ionisation energy), and in none a value changed by over 0.2 eV or only one search found the ion.", "check_in_a_second_code": "Psi4 1.11 repeated ωB97M-V's single points for 56 small molecules drawn at random, from its own first guess and with no search for the electronic state. Of 99 adiabatic ionisation energies and affinities, 88 agree within 0.02 eV (about 0.2% of an ionisation energy, or 1% of an affinity), and 9 differ by over 0.1 eV. In 8 of those Psi4's total energies are the higher, as they would be if it stopped in a higher state. The median difference is 0.3 meV. ", "doubts": ["Some of these results are doubtful; see the notes after them."], "ionisation": {"vertical_ionisation_energy": {"eV": {"ωB97M-V": 6.19, "PBE0-D3(BJ)": 6.33, "r²SCAN-D4": 6.44, "B2GP-PLYP-D3(BJ)": 6.12}, "agreement": "They agree on its sign, and span 0.32 eV (5% of ωB97M-V's).", "of_which_eV": {"spin–orbit": 0.0}}, "adiabatic_ionisation_energy": {"eV": {"ωB97M-V": 5.85, "PBE0-D3(BJ)": 6.1, "r²SCAN-D4": 6.29, "B2GP-PLYP-D3(BJ)": 5.98}, "agreement": "They agree on its sign, and span 0.44 eV (8% of ωB97M-V's).", "of_which_eV": {"zero-point": 0.02, "spin–orbit": 0.0}}, "the_ion's_relaxation_from_the_neutral's_structure_in_ωB97M-V_eV": -0.36, "the_orbital_that_is_emptied_in_ωB97M-V": {"percent_on": {"C 2p": 34, "Ru 4d": 28, "N 2p": 17, "C 2s": 8, "O 2p": 6, "beyond the free atoms' filled and partly filled shells": 6}, "rms_radius_Å": 2.1, "note": "One of the two states is a broken-symmetry singlet, which can make this orbital too local.", "without_that_electron_it_is_a": "doublet"}}, "attachment": {"vertical_electron_affinity": {"eV": {"ωB97M-V": 0.7, "PBE0-D3(BJ)": 0.69, "r²SCAN-D4": 0.67, "B2GP-PLYP-D3(BJ)": 1.06}, "agreement": "They agree on its sign, and span 0.39 eV (56% of ωB97M-V's).", "of_which_eV": {"spin–orbit": 0.0}}, "adiabatic_electron_affinity": {"eV": {"ωB97M-V": 1.24, "PBE0-D3(BJ)": 1.21, "r²SCAN-D4": 1.24, "B2GP-PLYP-D3(BJ)": 1.57}, "agreement": "They agree on its sign, and span 0.36 eV (29% of ωB97M-V's).", "of_which_eV": {"zero-point": 0.12, "spin–orbit": 0.0}}, "anion's_vertical_detachment_energy": {"eV": {"ωB97M-V": 1.59, "PBE0-D3(BJ)": 1.58, "r²SCAN-D4": 1.53, "B2GP-PLYP-D3(BJ)": 1.37}, "agreement": "They agree on its sign, and span 0.22 eV (14% of ωB97M-V's).", "of_which_eV": {"spin–orbit": 0.0}}, "the_ion's_relaxation_from_the_neutral's_structure_in_ωB97M-V_eV": -0.42, "the_extra_electron's_orbital_in_the_relaxed_anion_in_ωB97M-V": {"percent_on": {"N 2p": 46, "C 2p": 35, "Ru 4d": 9}, "rms_radius_Å": 2.1, "without_that_electron_it_is_a": "singlet"}}, "breaking": {"a_threshold_is": "The least energy that an electron has to bring, for two parts at rest in their lowest forms. An ion can appear later than that, since no barrier or rate of breaking is calculated, and attachment happens only at the molecule's resonances, which aren't calculated either. A negative threshold means that the step gives out energy. To break a bond into neutrals or an ion pair, an electron usually has to excite the molecule first, which can take several eV more than the energy given. Only the breaks that are listed were calculated, and another, such as one within a ligand or the loss of H2 or HX, may need less.", "breaks": [{"parts": [{"species": "Ru(CO)2(tBu-dad)", "name": "dicarbonyl(1,4-di-tert-butyl-1,4-diazabutadiene)ruthenium", "spins": {"Ru(CO)2(tBu-dad)": "triplet", "Ru(CO)2(tBu-dad)⁺": "doublet", "Ru(CO)2(tBu-dad)⁻": "doublet"}, "in_ωB97M-V_eV": {"adiabatic ionisation energy": 5.59, "adiabatic electron affinity": 1.67}}, {"species": "CO", "name": "carbon monoxide", "spins": {"CO": "singlet", "CO⁺": "doublet"}, "in_ωB97M-V_eV": {"adiabatic ionisation energy": 14.21}, "notes": ["No form of CO⁻ was found that holds its electron and lies less than 1 eV above CO, in ωB97X-D3(BJ) and without zero-point energy."]}], "thresholds": [{"bond dissociation energy at 0 K": "Ru(CO)3(tBu-dad) → Ru(CO)2(tBu-dad) + CO", "eV": {"ωB97M-V": 1.21, "PBE0-D3(BJ)": 1.57, "r²SCAN-D4": 1.82, "B2GP-PLYP-D3(BJ)": 1.55}, "agreement": "They agree on its sign, and span 0.61 eV (50% of ωB97M-V's).", "of_which_eV": {"zero-point": -0.11, "spin–orbit": -0.01}}, {"dissociative ionisation": "e⁻ + Ru(CO)3(tBu-dad) → Ru(CO)2(tBu-dad)⁺ + CO + 2 e⁻", "eV": {"ωB97M-V": 6.8, "PBE0-D3(BJ)": 7.37, "r²SCAN-D4": 7.75, "B2GP-PLYP-D3(BJ)": 7.28}, "agreement": "They agree on its sign, and span 0.95 eV (14% of ωB97M-V's).", "of_which_eV": {"zero-point": -0.08, "spin–orbit": -0.01}, "dissociation_energy_of_Ru(CO)3(tBu-dad)⁺_into_these_in_ωB97M-V_eV": 0.95}, {"dissociative ionisation": "e⁻ + Ru(CO)3(tBu-dad) → Ru(CO)2(tBu-dad) + CO⁺ + 2 e⁻", "eV": {"ωB97M-V": 15.42, "PBE0-D3(BJ)": 15.54, "r²SCAN-D4": 15.66, "B2GP-PLYP-D3(BJ)": 15.58}, "agreement": "They agree on its sign, and span 0.24 eV (2% of ωB97M-V's).", "of_which_eV": {"zero-point": -0.11, "spin–orbit": -0.01}, "dissociation_energy_of_Ru(CO)3(tBu-dad)⁺_into_these_in_ωB97M-V_eV": 9.58}, {"dissociative attachment": "e⁻ + Ru(CO)3(tBu-dad) → Ru(CO)2(tBu-dad)⁻ + CO", "eV": {"ωB97M-V": -0.46, "PBE0-D3(BJ)": -0.13, "r²SCAN-D4": -0.02, "B2GP-PLYP-D3(BJ)": -0.63}, "agreement": "They leave its sign open, as one is within 0.05 eV of zero, and span 0.61 eV (133% of ωB97M-V's).", "of_which_eV": {"zero-point": -0.18, "spin–orbit": 0.0}, "dissociation_energy_of_Ru(CO)3(tBu-dad)⁻_into_these_in_ωB97M-V_eV": 0.78}, {"ion pair": "e⁻ + Ru(CO)3(tBu-dad) → Ru(CO)2(tBu-dad)⁻ + CO⁺ + e⁻", "eV": {"ωB97M-V": 13.76, "PBE0-D3(BJ)": 13.85, "r²SCAN-D4": 13.81, "B2GP-PLYP-D3(BJ)": 13.39}, "agreement": "They agree on its sign, and span 0.46 eV (3% of ωB97M-V's).", "of_which_eV": {"zero-point": -0.17, "spin–orbit": 0.0}}]}, {"parts": [{"species": "Ru(CO)3", "name": "tricarbonylruthenium", "spins": {"Ru(CO)3": "singlet", "Ru(CO)3⁺": "doublet", "Ru(CO)3⁻": "doublet"}, "in_ωB97M-V_eV": {"adiabatic ionisation energy": 7.16, "adiabatic electron affinity": 1.58}}, {"species": "tBu-dad", "name": "1,4-di-tert-butyl-1,4-diazabutadiene", "spins": {"tBu-dad": "singlet", "tBu-dad⁺": "doublet", "tBu-dad⁻": "doublet"}, "in_ωB97M-V_eV": {"adiabatic ionisation energy": 8.34, "adiabatic electron affinity": 0.17}, "notes": ["In ωB97M-V the form found of tBu-dad⁺ lies 0.15 eV above (CH3)2CNCHCHNC(CH3)3⁺ (rearranged) and CH3, so it's at best metastable, and a loose complex of those would be lower."]}], "thresholds": [{"bond dissociation energy at 0 K": "Ru(CO)3(tBu-dad) → Ru(CO)3 + tBu-dad", "eV": {"ωB97M-V": 2.44, "PBE0-D3(BJ)": 2.74, "r²SCAN-D4": 2.95, "B2GP-PLYP-D3(BJ)": 2.57}, "agreement": "They agree on its sign, and span 0.51 eV (21% of ωB97M-V's).", "of_which_eV": {"zero-point": -0.14, "spin–orbit": 0.0}}, {"dissociative ionisation": "e⁻ + Ru(CO)3(tBu-dad) → Ru(CO)3⁺ + tBu-dad + 2 e⁻", "eV": {"ωB97M-V": 9.6, "PBE0-D3(BJ)": 10.21, "r²SCAN-D4": 10.64, "B2GP-PLYP-D3(BJ)": 10.37}, "agreement": "They agree on its sign, and span 1.04 eV (11% of ωB97M-V's).", "of_which_eV": {"zero-point": -0.13, "spin–orbit": 0.0}, "dissociation_energy_of_Ru(CO)3(tBu-dad)⁺_into_these_in_ωB97M-V_eV": 3.75}, {"dissociative ionisation": "e⁻ + Ru(CO)3(tBu-dad) → Ru(CO)3 + tBu-dad⁺ + 2 e⁻", "eV": {"ωB97M-V": 10.78, "PBE0-D3(BJ)": 10.87, "r²SCAN-D4": 10.97, "B2GP-PLYP-D3(BJ)": 10.96}, "agreement": "They agree on its sign, and span 0.19 eV (2% of ωB97M-V's).", "of_which_eV": {"zero-point": -0.2, "spin–orbit": 0.0}, "dissociation_energy_of_Ru(CO)3(tBu-dad)⁺_into_these_in_ωB97M-V_eV": 4.93}, {"dissociative attachment": "e⁻ + Ru(CO)3(tBu-dad) → Ru(CO)3⁻ + tBu-dad", "eV": {"ωB97M-V": 0.86, "PBE0-D3(BJ)": 0.93, "r²SCAN-D4": 0.96, "B2GP-PLYP-D3(BJ)": 0.59}, "agreement": "They agree on its sign, and span 0.37 eV (43% of ωB97M-V's).", "of_which_eV": {"zero-point": -0.18, "spin–orbit": 0.0}, "dissociation_energy_of_Ru(CO)3(tBu-dad)⁻_into_these_in_ωB97M-V_eV": 2.1}, {"dissociative attachment": "e⁻ + Ru(CO)3(tBu-dad) → Ru(CO)3 + tBu-dad⁻", "eV": {"ωB97M-V": 2.27, "PBE0-D3(BJ)": 2.45, "r²SCAN-D4": 2.53, "B2GP-PLYP-D3(BJ)": 2.47}, "agreement": "They agree on its sign, and span 0.26 eV (11% of ωB97M-V's).", "of_which_eV": {"zero-point": -0.27, "spin–orbit": 0.0}, "dissociation_energy_of_Ru(CO)3(tBu-dad)⁻_into_these_in_ωB97M-V_eV": 3.51}, {"ion pair": "e⁻ + Ru(CO)3(tBu-dad) → Ru(CO)3⁻ + tBu-dad⁺ + e⁻", "eV": {"ωB97M-V": 9.2, "PBE0-D3(BJ)": 9.06, "r²SCAN-D4": 8.97, "B2GP-PLYP-D3(BJ)": 8.97}, "agreement": "They agree on its sign, and span 0.23 eV (2% of ωB97M-V's).", "of_which_eV": {"zero-point": -0.23, "spin–orbit": 0.0}}]}], "notes": ["In ωB97M-V the lowest dissociative ionisation here is e⁻ + Ru(CO)3(tBu-dad) → Ru(CO)2(tBu-dad)⁺ + CO + 2 e⁻, at 6.80 eV. It's the lowest in the other methods too.", "In ωB97M-V the lowest dissociative attachment here is e⁻ + Ru(CO)3(tBu-dad) → Ru(CO)2(tBu-dad)⁻ + CO, at -0.46 eV. It's the lowest in the other methods too."]}, "structures": [{"species": "Ru(CO)3(tBu-dad)", "spin": "singlet", "⟨S²⟩_in_ωB97M-V": 0.15, "in_ωB97X-D3(BJ)": {"parts": [{"part": "Ru", "count": 1, "Hirshfeld_charge_e": 0.28, "Hirshfeld_spin": -0.27}, {"part": "CO", "count": 3, "distances_Å": {"Ru–C": 1.895}, "Hirshfeld_charge_e": -0.08, "Hirshfeld_spin": -0.03}, {"part": "tBu-dad", "count": 1, "distances_Å": {"Ru–N": [2.075, 2.075]}, "Hirshfeld_charge_e": -0.07, "Hirshfeld_spin": 0.39}], "angles_degrees": {"C–Ru–C": [84, 97], "C–Ru–N": [95, 96, 102, 161], "N–Ru–N": [79]}, "zero_point_energy_eV": 8.68, "atoms_Å": "Ru 0.000 0.000 0.000; C -1.567 -0.827 -0.672; O -2.479 -1.350 -1.133; C 0.290 1.154 -1.483; O 0.451 1.796 -2.417; C 0.882 -1.515 -0.722; O 1.370 -2.431 -1.210; C 3.894 1.049 2.074; C 2.993 0.177 1.183; C 3.152 -1.281 1.638; C 3.465 0.370 -0.264; N 1.546 0.540 1.275; C 1.168 1.401 2.212; C -0.175 1.772 2.247; N -0.987 1.239 1.341; C -2.417 1.672 1.324; C -3.281 0.493 1.795; C -2.787 2.109 -0.100; C -2.701 2.864 2.253; H 3.799 2.118 1.831; H 3.689 0.908 3.146; H 4.940 0.757 1.904; H 2.814 -1.389 2.679; H 2.567 -1.972 1.020; H 4.210 -1.584 1.582; H 2.933 -0.278 -0.970; H 4.539 0.139 -0.341; H 3.311 1.414 -0.578; H 1.872 1.831 2.922; H -0.523 2.493 2.985; H -3.000 0.206 2.819; H -4.346 0.777 1.793; H -3.163 -0.388 1.154; H -3.829 2.464 -0.123; H -2.133 2.931 -0.427; H -2.696 1.294 -0.827; H -2.084 3.739 1.997; H -3.756 3.152 2.139; H -2.545 2.616 3.314"}}, {"species": "Ru(CO)3(tBu-dad)⁺", "spin": "doublet", "⟨S²⟩_in_ωB97M-V": 0.76, "spins_relaxed": ["doublet", "quartet"], "starts_relaxed": {"by the learned potential": 35, "by DFT": 4}, "in_ωB97X-D3(BJ)": {"parts": [{"part": "Ru", "count": 1, "Hirshfeld_charge_e": 0.34, "Hirshfeld_spin": 0.59}, {"part": "CO", "count": 2, "distances_Å": {"Ru–C": 1.918}, "Hirshfeld_charge_e": 0.03, "Hirshfeld_spin": 0.07}, {"part": "CO", "count": 1, "distances_Å": {"Ru–C": 1.936}, "Hirshfeld_charge_e": 0.05, "Hirshfeld_spin": 0.06}, {"part": "tBu-dad", "count": 1, "distances_Å": {"Ru–N": [2.129, 2.13]}, "Hirshfeld_charge_e": 0.55, "Hirshfeld_spin": 0.2}], "angles_degrees": {"C–Ru–C": [85, 94, 95], "C–Ru–N": [97, 98, 168], "N–Ru–N": [78]}, "zero_point_energy_eV": 8.696, "atoms_Å": "Ru 0.000 0.000 0.000; C -1.578 -0.783 -0.760; O -2.472 -1.269 -1.265; C 0.296 1.213 -1.479; O 0.461 1.892 -2.373; C 0.914 -1.470 -0.827; O 1.408 -2.337 -1.370; C 3.958 1.142 2.027; C 3.059 0.290 1.123; C 3.161 -1.175 1.565; C 3.501 0.492 -0.331; N 1.612 0.682 1.213; C 1.240 1.551 2.080; C -0.163 1.940 2.116; N -0.971 1.398 1.280; C -2.415 1.811 1.263; C -3.237 0.603 1.730; C -2.758 2.229 -0.171; C -2.701 2.994 2.197; H 3.907 2.212 1.774; H 3.731 1.008 3.095; H 4.998 0.820 1.879; H 2.847 -1.284 2.614; H 2.546 -1.846 0.953; H 4.205 -1.510 1.482; H 2.951 -0.144 -1.035; H 4.567 0.238 -0.425; H 3.374 1.542 -0.635; H 1.937 2.024 2.775; H -0.482 2.696 2.837; H -2.975 0.334 2.764; H -4.307 0.857 1.702; H -3.088 -0.281 1.099; H -3.805 2.564 -0.211; H -2.121 3.066 -0.496; H -2.650 1.409 -0.891; H -2.117 3.887 1.927; H -3.764 3.256 2.102; H -2.526 2.749 3.255"}}, {"species": "Ru(CO)3(tBu-dad)⁻", "spin": "doublet", "⟨S²⟩_in_ωB97M-V": 0.77, "starts_relaxed": {"by the learned potential": 31, "by DFT": 3}, "in_ωB97X-D3(BJ)": {"parts": [{"part": "Ru", "count": 1, "Hirshfeld_charge_e": 0.26, "Hirshfeld_spin": 0.03}, {"part": "CO", "count": 2, "distances_Å": {"Ru–C": 1.885}, "Hirshfeld_charge_e": -0.26, "Hirshfeld_spin": 0.04}, {"part": "CO", "count": 1, "distances_Å": {"Ru–C": 1.848}, "Hirshfeld_charge_e": -0.2, "Hirshfeld_spin": -0.01}, {"part": "tBu-dad", "count": 1, "distances_Å": {"Ru–N": [2.156, 2.215]}, "Hirshfeld_charge_e": -0.52, "Hirshfeld_spin": 0.89}], "angles_degrees": {"C–Ru–C": [90, 123], "C–Ru–N": [91, 101, 117, 119, 178], "N–Ru–N": [77]}, "zero_point_energy_eV": 8.56, "atoms_Å": "Ru 0.000 0.000 0.000; C -0.812 -1.667 0.342; O -1.367 -2.692 0.388; C -0.345 1.014 -1.547; O -0.650 1.494 -2.568; C 1.377 -0.858 -0.885; O 2.230 -1.403 -1.455; C 2.934 1.626 3.262; C 2.518 0.859 1.994; C 2.877 -0.623 2.195; C 3.300 1.439 0.805; N 1.087 0.943 1.683; C 0.259 1.657 2.439; C -1.099 1.711 2.114; N -1.569 1.027 1.065; C -2.981 1.226 0.696; C -3.422 0.152 -0.305; C -3.143 2.614 0.048; C -3.904 1.114 1.927; H 2.730 2.705 3.172; H 2.414 1.247 4.156; H 4.017 1.501 3.424; H 2.317 -1.032 3.051; H 2.603 -1.211 1.310; H 3.957 -0.746 2.384; H 3.037 0.917 -0.123; H 4.389 1.353 0.966; H 3.044 2.503 0.671; H 0.602 2.211 3.320; H -1.761 2.326 2.733; H -3.370 -0.849 0.147; H -4.463 0.340 -0.617; H -2.777 0.147 -1.192; H -4.191 2.794 -0.247; H -2.838 3.408 0.749; H -2.509 2.690 -0.848; H -3.766 1.943 2.638; H -4.960 1.127 1.609; H -3.710 0.169 2.458"}}], "notes_on_the_results": {"doubts": ["ωB97M-V lies 0.61 eV outside the other functionals' range for e⁻ + Ru(CO)3(tBu-dad) → Ru(CO)3⁺ + tBu-dad + 2 e⁻ (and over 0.3 eV for 2 more thresholds), so the main value is unsure. In smaller compounds of transition metals where it did so, CCSD(T) usually lay towards the others.", "In the reference determinant of B2GP-PLYP-D3(BJ), Ru(CO)3(tBu-dad) is a mixture of spins (⟨S²⟩ is 0.64, against 0.00 for a pure singlet), which makes B2GP-PLYP-D3(BJ) less sure.", "The singlet of Ru(CO)2(tBu-dad) lies too close to its triplet to be sure of its spin."]}, "run_times": ["ωB97X-D3(BJ) relaxations of a neutral species, with its vibrations, and its single points in four functionals and with spin–orbit coupling, and its ions at that structure, its Hartree–Fock orbitals and its dipole in small fields, in PySCF, 2 runs (37 to 39 atoms): 4,413 to 6,066 s each on 32 vCPUs (AMD EPYC).", "search over the ions' shapes, conformers and spins, with the learned potential OrbMol-v2, 4 runs (7 to 39 atoms): 23 to 446 s each on 4 vCPUs (AMD EPYC).", "ωB97X-D3(BJ) relaxations of a cation, with its vibrations, and its single points in four functionals and with spin–orbit coupling, in PySCF, 2 runs (37 to 39 atoms): 3,880 to 6,787 s each on 32 vCPUs (AMD EPYC, Intel Xeon).", "ωB97X-D3(BJ) relaxations of an anion, with its vibrations, and its single points in four functionals and with spin–orbit coupling, in PySCF, 2 runs (37 to 39 atoms): 8,805 to 10,704 s each on 32 vCPUs (AMD EPYC, Intel Xeon).", "ωB97X-D3(BJ) relaxations of a neutral species, with its vibrations, and its single points in four functionals and with spin–orbit coupling, and its ions at that structure, its Hartree–Fock orbitals and its dipole in small fields, in PySCF (2 atoms): 21 s on 4 vCPUs (AMD EPYC).", "ωB97X-D3(BJ) relaxations of a cation, with its vibrations, and its single points in four functionals and with spin–orbit coupling, in PySCF (2 atoms): 26 s on 4 vCPUs (AMD EPYC).", "ωB97X-D3(BJ) relaxations of an anion, in PySCF (2 atoms): 14 s on 4 vCPUs (AMD EPYC).", "ωB97X-D3(BJ) relaxations of a neutral species, with its vibrations, and its single points in four functionals and with spin–orbit coupling, and its ions at that structure, its Hartree–Fock orbitals and its dipole in small fields, in PySCF (7 atoms): 839 s on 8 vCPUs (AMD EPYC).", "ωB97X-D3(BJ) relaxations of a cation, with its vibrations, and its single points in four functionals and with spin–orbit coupling, in PySCF (7 atoms): 746 s on 8 vCPUs (AMD EPYC).", "ωB97X-D3(BJ) relaxations of an anion, with its vibrations, and its single points in four functionals and with spin–orbit coupling, in PySCF (7 atoms): 928 s on 8 vCPUs (Intel Xeon).", "ωB97X-D3(BJ) relaxations of a neutral species, with its vibrations, and its single points in four functionals and with spin–orbit coupling, and its ions at that structure, its Hartree–Fock orbitals and its dipole in small fields, in PySCF (32 atoms): 1,728 s on 16 vCPUs (AMD EPYC).", "ωB97X-D3(BJ) relaxations of a cation, with its vibrations, and its single points in four functionals and with spin–orbit coupling, in PySCF (32 atoms): 2,432 s on 16 vCPUs (AMD EPYC).", "ωB97X-D3(BJ) relaxations of an anion, with its vibrations, and its single points in four functionals and with spin–orbit coupling, in PySCF (32 atoms): 2,198 s on 16 vCPUs (AMD EPYC).", "a repeat of two charges' ωB97M-V single points, for the orbital between them, in PySCF, 2 runs (39 atoms): 852 to 957 s each on 32 vCPUs (AMD EPYC)."]}